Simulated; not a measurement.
{"material": "amorphous Si₅₈Ca₂₃B₁₂Al₇ oxide", "family": "silicate glasses and oxynitrides", "design": {"base": "Si", "second": "Ca", "second_percent": 23, "third": "Al", "third_percent": 7, "fourth": "B", "fourth_percent": 12, "nitrogen": 0}, "nominal_atomic_percent": {"Al": 2.62, "B": 4.49, "Ca": 8.6, "O": 62.62, "Si": 21.68}, "method": "The learned potential PET-MAD-S 1.6 cooled 6 melts of about 100 atoms (starting temperature 4200 to 4500 K) at 110 to 120 K/ps, with its pressure corrected to DFT's, to 45% of their starting temperature, and then to 300 K in a few ps. r²SCAN+rVV10 then relaxed each glass's atoms and volume at 0 K. Springs kept the hot anions from pairing. So fast a quench leaves more disorder than a real glass has, and the composition may really crystallise or unmix. VASP then calculated the cells in r²SCAN+rVV10 at one k-point, without spin. A cell counts as relaxed if no force is over 0.15 eV/Å. A learned potential proposes how the ions follow a strain or a field, and directions in which it slides are pinned. That can leave one cell's modulus a fifth too high. The moduli are Voigt's averages, an upper bound. Neighbours are counted within 1.32 times the cation's usual distance to its three nearest anions, and their means are over the cations. The mean bond length averages each kind of bond's median. The formation energy is from the elements' crystals and molecules, whose runs had their own cutoff and k-meshes, with no correction. The electrons' responses are plain r²SCAN's. The spectrum is of independent electrons on a finer mesh, with the empty bands raised by HSE06's shift. Tauc's line is fitted where α is 30,000 to 200,000 per cm, and no gap is given where it ends well below the cells' lowest transitions. The index is at 633 nm, from ε∞ in a finite field, with that spectrum's dispersion.", "check_against_measurements": {"summary": "Against measurements on dense films and bulk glasses of oxides and oxynitrides, this method's mean error, and its root-mean-square error in a change, were: density 1% low and 5% (45 cases); Young's modulus 18% low and 21% (29 cases); index 1% high and 3% (34 cases); dielectric constant κ 3% low and 37% (76 cases); Tauc gap 13% low and 23% (31 cases, and 1 with no value). Over amorphous materials of all sorts, they were 1% high and 2% for 50 bond lengths, and 1% high and 13% for 53 coordination numbers. No formation energy or thermal conductivity was compared.", "properties": {"density": {"bar": "met", "least_change_taken_as_resolved": "12%"}, "Young's modulus": {"bar": "missed, with an error in a change of 21% (23% among films), against a bar of 11% and 64% for predicting no change", "least_change_taken_as_resolved": "26%"}, "refractive index": {"bar": "missed, with an error in a change of 4.1% among films, against a bar of 3.5% and 19% for predicting no change", "least_change_taken_as_resolved": "7%"}, "dielectric constant κ": {"bar": "missed, with an error in a change of 37% (45% among films), against a bar of 15% and 90% for predicting no change", "least_change_taken_as_resolved": "57%"}, "Tauc gap": {"bar": "missed, with an error in a change of 23%, against a bar of 9% and 39% for predicting no change", "least_change_taken_as_resolved": "26%"}, "mean bond length": {"bar": "missed, with an error in a change of 2.7% among films, against a bar of 2% and 22% for predicting no change", "least_change_taken_as_resolved": "4%"}, "mean coordination number": {"bar": "missed, with an error in a change of 13% (15% among films), against a bar of 10% and 69% for predicting no change", "least_change_taken_as_resolved": "17%"}}}, "density_g_per_cm3": {"mean": 2.535, "standard_error": 0.048, "cells": 6}, "youngs_modulus_gpa": {"mean": 67.652, "standard_error": 4.413, "cells": 6}, "refractive_index": {"mean": 1.547, "standard_error": 0.01, "cells": 4}, "static_dielectric_constant": {"mean": 5.96, "standard_error": 0.308, "cells": 4}, "tauc_gap_ev": {"mean": 6.829, "standard_error": 0.062, "cells": 4}, "mean_coordination": {"mean": 4.409, "standard_error": 0.042, "cells": 6}, "mean_bond_length_angstrom": {"mean": 1.866, "standard_error": 0.008, "cells": 6}, "formation_energy_ev_per_atom": {"mean": -3.039, "standard_error": 0.003, "cells": 6}, "reuss_lower_bound_on_youngs_modulus_gpa": 55.325, "neighbours": {"Al": {"O": {"number": 4.133, "median_distance_angstrom": 1.756}}, "B": {"O": {"number": 3.259, "median_distance_angstrom": 1.399}}, "Ca": {"O": {"number": 6.096, "median_distance_angstrom": 2.414}}, "O": {"Al": {"number": 0.164, "median_distance_angstrom": 1.756}, "B": {"number": 0.233, "median_distance_angstrom": 1.399}, "Ca": {"number": 0.841, "median_distance_angstrom": 2.414}, "Si": {"number": 1.393, "median_distance_angstrom": 1.625}}, "Si": {"O": {"number": 4.008, "median_distance_angstrom": 1.625}}}, "spectrum": {"note": "Near and below the gap it includes the defect states that so fast a quench leaves.", "photon_energy_ev": [5.8, 6.3, 6.8, 7.3, 7.8, 8.3, 8.8, 9.3, 9.8], "epsilon_2": [0.002, 0.014, 0.044, 0.1, 0.211, 0.401, 0.806, 1.244, 1.671]}, "notes_on_the_results": {"remarks": ["HSE06's highest filled and lowest empty levels at Γ, which may be a defect's, lie 5.55, 6.02, 5.67, 5.45 eV apart in the cells. It puts the six levels on each side of the gap 1.17 eV further apart, on average, than r²SCAN does.", "Tauc's line is fitted to the cells' mean r²SCAN spectrum of independent electrons, raised by that much, where α is 30,000 to 200,000 cm⁻¹. α first reaches 10,000 cm⁻¹ at 6.90 eV and 100,000 cm⁻¹ at 8.40 eV.", "The cells' own indices are 1.558, 1.537, 1.524, 1.567, and those cells' mean density is 2.482 g/cm³."]}, "run_times": ["melt and quench on the learned potential PET-MAD-S 1.6 (with VASP's single points, to correct its pressure), 6 runs (99 to 104 atoms): 6,591 to 7,510 s each on 4 vCPUs (AMD EPYC).", "r²SCAN+rVV10 relaxation in VASP, 6 runs (99 to 104 atoms): 354 to 1,878 s each on 16 vCPUs (AMD EPYC, Intel Xeon).", "r²SCAN response to a field in VASP, 4 runs (99 to 104 atoms): 1,113 to 4,263 s each on 16 vCPUs (AMD EPYC, Intel Xeon).", "r²SCAN+rVV10 force constants in VASP, 4 runs (99 to 104 atoms): 645 to 922 s each on 16 vCPUs (AMD EPYC).", "r²SCAN+rVV10 elastic constants in VASP, 6 runs (99 to 104 atoms): 843 to 1,816 s each on 16 vCPUs (AMD EPYC, Intel Xeon).", "HSE06 levels in VASP, 4 runs (99 to 104 atoms): 145 to 244 s each on 16 vCPUs (AMD EPYC, Intel Xeon).", "r²SCAN optical spectrum in VASP, 4 runs (99 to 104 atoms): 596 to 1,289 s each on 16 vCPUs (AMD EPYC, Intel Xeon).", "r²SCAN response to a field in VASP (again, by damped steps, as the Born charges had missed their sum rule) (104 atoms): 2,692 s on 16 vCPUs (AMD EPYC)."]}